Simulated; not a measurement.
{"formula": "NaTbS2", "space_group": "R-3m", "property": "orbital make-up of the electronic states", "method": {"name": "r²SCAN, with Löwdin's projections of the states", "program": "our DFT code", "known_error": "In our tests on 61 crystals, our DFT code and VASP agreed within 0.05 eV on a centre and 1 point on a share nine times in ten, but another choice of orbitals often changes a share by 10 to 60% of itself, and typically moves a centre by 0.1 eV, or by 0.3 for an early metal's d and 0.7 for a metal's p."}, "notes": ["Our DFT code projects the states on free atoms' orbitals, made orthogonal by Löwdin's method, and our own script averages over energy, so counts and shares are approximate.", "A shell's centre is the mean energy of the middle 80% of its filled states, over all its element's atoms, and its marks are the means around their 10% and 90% points. Its count includes its share of the bonds, so a formally empty shell has one too.", "Energies are from the valence-band top, and states are counted down to −17 eV. A shell may have gaps between its marks, so its centre is a mean and needn't be a level. Weight in a distant band can pull a mark far out, and the centre too.", "The shares of the highest filled and the lowest empty state are means over any states that are degenerate with them. Those within 0.3 eV can differ, since a flatter band nearby can outweigh that state.", "The rest of the states lies in shells that aren't named, such as most elements' outer s, or in no orbital, as between the atoms. Most metals' empty p shells aren't projected on, so their neighbours' counts and shares take in part of that weight.", "The d shell of Tb is wide enough to take in part of the neighbours' states, so its weight in the filled states can be too high.", "The remaining notes are on the crystal's structure and ground state.", "Tb is calculated as trivalent, with its 4f electrons held in the core, so their moment and levels are left out. Its PAW file is pslibrary's, regenerated with an added f projector that was set by agreement with VASP.", "The gap in r²SCAN is usually too narrow, but the 4f levels that are left out, above all Pr's and Tb's, can really lie inside a wide gap, and make the real one narrower still."], "caution": "The crystal's structure or ground state is in some doubt; see the notes after the results.", "values": {"filled_shells": {"Tb 5d": {"electrons_per_atom": 1.8, "centre_eV": null, "lower_mark_eV": null, "upper_mark_eV": -1.1}, "S 3p": {"electrons_per_atom": 4.9, "centre_eV": -1.51, "lower_mark_eV": -2.7, "upper_mark_eV": -0.5}}, "shares_within_0.3_eV_of_the_valence_band_top_percent": {"S 3p": 96, "Tb 5d": 2, "the rest": 2}, "shares_within_0.3_eV_of_the_conduction_band_bottom_percent": {"Tb 5d": 79, "S 3p": 10, "the rest": 11}, "shares_of_the_highest_filled_state_percent": {"S 3p": 99, "the rest": 1}, "shares_of_the_lowest_empty_state_percent": {"Tb 5d": 80, "S 3p": 8, "the rest": 11}}, "structure": {"cell": {"a": 3.99, "c": 19.867}, "sites": [["Na", "3a", 0, 0, 0], ["Tb", "3b", 0, 0, 0.5], ["S", "6c", 0, 0, 0.2431]], "relaxed_in": "r²SCAN", "starting_structure": "a calculated one from the Materials Project"}, "ground_state": {"method": "r²SCAN", "program": "our DFT code", "energy_above_hull_meV_per_atom": 0, "magnetic_order_without_4f_moments": "none"}, "notes_on_the_results": {"notes": ["Part of Tb 5d lies far down, among the s bands, which pull its lower mark down to −11.2 eV, and can pull its centre too, which comes out at −2.91 eV, so neither is given as a value.", "The remaining notes are on the crystal's structure and ground state.", "Learned potentials relaxed some other structures of this formula and put them higher, and DFT didn't calculate them, so one may still be lower."]}, "run_times": {"this_property": ["Our DFT code, r²SCAN single point with density of states (4 atoms, 8×8×8 k-mesh, 16×16×16 k-mesh for the density of states): 15 s on 4 vCPUs (AMD EPYC)."]}}